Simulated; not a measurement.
{"material": "ZrO2 with Er on 6.25% of the cation sites and compensating vacancies on 1.56% of the O sites, as a (001) film at 0% biaxial strain", "series": ["ZrO2 with 2 X on cation sites and 1 anion vacancy, in a cell of 32 formula units, as a (001) film at 0% strain: the element X changes", "Fluorite oxides with 2 Er on cation sites and 1 anion vacancy, in a cell of 32 formula units, as a (001) film at 0% strain: the host changes", "ZrO2 with 2 Er on cation sites and 1 anion vacancy, in a cell of 32 formula units, as a (001) film: the strain changes"], "method": "Plane-wave PAW DFT in our DFT code, with static nuclei, in a neutral periodic cell of 32 formula units, Zr30Er2O63. Structures were searched with the learned potential PET-MAD, which also proposed the steps, and relaxed on r²SCAN+rVV10's forces at the k-point (¼, ¼, ¼). Values in r²SCAN, PBEsol and LDA are each relaxed again in that functional, on its own lattice, and HSE06's are single points on the r²SCAN+rVV10 structures. Energies, gaps and charges are taken on four k-points that include Γ, after a search for lower electronic states, which also tries spin in the main method, and in the others if the gap is narrow. A gap is between the last filled and the first empty level there, a defect's included. The smooth cutoff is centred at 570 eV, or 510 eV in HSE06. The film is a bulk cell with no surfaces, whose plane is held at this strain from the same composition's stress-free polar phase (positive is tensile). It can stretch and shear out of that plane. The polar phase's long axis is a, its polar and spacer layers alternate along b, and its polar axis is c. Space groups are those of the pure oxides. The starting state was tested for a plateau by relaxing its atoms further, towards 0.001 eV/Å, and then its cell if they moved, and any fall of over 0.5 meV per formula unit was kept. The reversed states and any minimum on a route weren't tested so. The cations are in one fixed quasi-random arrangement. The 4f shell of Er is held in the core. Coordinations are Hoppe's effective ones, with their weighted bond lengths. The dopants' and vacancies' sites aren't searched again in the reversed state, so it can differ in energy. Uniform reversal is a climbing elastic band on which the rows of anions along c are held in step, as is the ions' net shift along a and b. The atoms are otherwise free. A barrier is its top over the starting state. That top wasn't tested for a second unstable direction, so a lower way may lie beside it. The polarisation is half the charge that a reversal moves along c, by Berry phases. Those phases, and the images' and the reversed state's energies, are at (¼, ¼, ¼). The steepest slope is the field along c at which the band's own path would run downhill throughout. Nothing is relaxed in a field, so it only estimates the intrinsic coercive field. Real films switch by nuclei and moving walls, at lower fields. The free path holds no atoms, and its barrier depends on the cell's size. It was searched with PET-MAD, on which its way between the saddles rests. The other methods have only the saddle that is highest in the main one.", "known_errors": ["The checks against measurements give mean differences, for r²SCAN+rVV10 unless another method is named. Our marks were set beforehand. A value's is in brackets, and changes between compositions or stresses have to be within 50% of their size, with 80% going the right way.", "The polarisation by the tetragonal route, against spontaneous ones inferred from Y-doped HfO2 films: 12% off on 3 values (mark 20%). This met our marks.", "That polarisation, against √3 times the remanent one of (111) HfO2 films with Ce, Y or Zr: 2.1 times as large on 5 values (mark 20%); the changes are 46% off; 2 of 2 go the right way. This missed our marks. A remanent value counts only the part of a film that is polar and switches.", "The steepest slope of a uniform reversal's energy against its polarisation, on the route where it's least, against the coercive fields along c of (111) HfO2 films with Ce, Y or Zr: 7.7 times as large on 5 values (mark 50%). This missed our marks. Films switch by nuclei and moving walls.", "Barriers have no measured values. Other dopants weren't checked, nor the effects of vacancies or strain.", "VASP's r²SCAN+rVV10 differs by 4% on 22 barriers (of 74 meV per formula unit on average).", "In undoped crystals, on 24 barriers (of 106 meV per formula unit on average), the differences from the RPA are 5% for r²SCAN+rVV10, 7% for r²SCAN, 5% for PBEsol, 9% for LDA and 12% for HSE06.", "The free path is searched twice, the second time harder, and the lower sound one is kept. ", "Our DFT code warns that the Berry phases' mesh is coarse, but 2×2×4 k-points changed 15 polarisations by 0.3% at most.", "Another quasi-random arrangement of the dopants changed 48 uniform barriers by 11% on average, and 37 meV per formula unit at most."], "starting_state": {"r²SCAN+rVV10": {"a_b_c_A": [5.279, 5.075, 5.11], "angles_deg": [89.7, 89.9, 90.0], "volume_per_cation_site_A3": 34.22, "by_element": {"Er": {"coordination": 6.4, "bond_A": 2.251, "bader_charge_e": 2.2}, "Zr": {"coordination": 6.6, "bond_A": 2.144, "bader_charge_e": 2.69}, "O": {"coordination": 3.4, "bond_A": 2.147, "bader_charge_e": -1.35}}, "mean_anion_shifts_from_fluorite_A": {"tetragonal_along_a": 0.345, "polar_along_c": 0.27, "antipolar_along_c": 0.263}, "mean_stress_in_the_plane_GPa": 0.0}, "gap_eV": {"r²SCAN+rVV10": 3.72, "HSE06": 4.83}}, "uniform_reversal": {"by the tetragonal structure": {"motion": "The threefold oxygens go back through their fluorite sites, and the same layers end polar.", "barrier_meV_per_formula_unit": {"r²SCAN+rVV10": 31.6, "r²SCAN": 31.5, "PBEsol": 31.4, "LDA": 27.7, "HSE06": 31.5}, "polarisation_uC_per_cm2": {"r²SCAN+rVV10": 48.3, "r²SCAN": 46.5, "PBEsol": 49.1, "LDA": 50.7}, "steepest_slope_as_a_field_there_and_back_MV_per_cm": {"r²SCAN+rVV10": [7.8, 5.8], "r²SCAN": [7.6, 5.7], "PBEsol": [7.7, 6.0], "LDA": [7.1, 5.6]}, "reversed_state's_energy_meV_per_formula_unit": {"r²SCAN+rVV10": 12.6, "r²SCAN": 12.4, "PBEsol": 11.7, "LDA": 11.3}, "r²SCAN+rVV10": {"tetragonal_minimum": "yes", "anions'_mean_travel_against_the_cations_A": 0.532, "effective_charge_of_an_anion_over_that_travel_e": -1.97, "images": {"charge_switched_uC_per_cm2": [0.0, 6.3, 12.8, 19.2, 25.6, 36.4, 47.3, 57.8, 66.2, 73.2, 82.7, 90.1, 96.6], "energy_meV_per_formula_unit": [0.0, 5.0, 15.3, 24.0, 27.1, 21.5, 15.8, 21.2, 28.7, 31.5, 25.7, 16.8, 12.6], "largest_force_left_eV_per_A": 0.03}}, "top": {"r²SCAN+rVV10": {"a_b_c_A": [5.279, 5.075, 5.113], "angles_deg": [90.7, 90.1, 90.0], "volume_per_cation_site_A3": 34.25, "by_element": {"Er": {"coordination": 6.7, "bond_A": 2.258, "bader_charge_e": 2.21}, "Zr": {"coordination": 6.3, "bond_A": 2.137, "bader_charge_e": 2.69}, "O": {"coordination": 3.2, "bond_A": 2.143, "bader_charge_e": -1.35}}, "mean_anion_shifts_from_fluorite_A": {"tetragonal_along_a": 0.299, "polar_along_c": -0.127, "antipolar_along_c": -0.106}, "mean_stress_in_the_plane_GPa": 0.0}, "gap_eV": {"r²SCAN+rVV10": 4.12, "HSE06": 5.22}}}, "with the layers changing roles": {"motion": "The spacer layers turn polar as the polar ones turn into spacers. Halfway is the Pbcn structure, or the tetragonal one where the antipolar shift vanishes.", "barrier_meV_per_formula_unit": {"r²SCAN+rVV10": 34.4, "r²SCAN": 33.0, "PBEsol": 34.0, "LDA": 31.5, "HSE06": 32.9}, "polarisation_uC_per_cm2": {"r²SCAN+rVV10": 48.0, "r²SCAN": 46.0, "PBEsol": 48.6, "LDA": 50.3}, "steepest_slope_as_a_field_there_and_back_MV_per_cm": {"r²SCAN+rVV10": [7.5, 5.8], "r²SCAN": [7.4, 5.4], "PBEsol": [7.4, 5.6], "LDA": [7.0, 5.2]}, "reversed_state's_energy_meV_per_formula_unit": {"r²SCAN+rVV10": 15.4, "r²SCAN": 14.9, "PBEsol": 15.7, "LDA": 16.6}, "antipolar_shift_near_halfway_A": {"r²SCAN+rVV10": 0.01, "r²SCAN": 0.02, "PBEsol": 0.01, "LDA": 0.01}, "r²SCAN+rVV10": {"anions'_mean_travel_against_the_cations_A": 0.528, "effective_charge_of_an_anion_over_that_travel_e": -1.97, "images": {"charge_switched_uC_per_cm2": [0.0, 11.6, 27.0, 33.2, 40.7, 45.0, 48.6, 52.4, 57.8, 64.6, 72.5, 85.5, 95.9], "energy_meV_per_formula_unit": [0.0, 12.9, 27.9, 26.0, 21.5, 19.6, 19.4, 20.8, 24.9, 30.9, 34.3, 24.6, 15.4], "largest_force_left_eV_per_A": 0.03}}, "top": {"r²SCAN+rVV10": {"a_b_c_A": [5.279, 5.075, 5.114], "angles_deg": [90.3, 91.0, 90.0], "volume_per_cation_site_A3": 34.25, "by_element": {"Er": {"coordination": 6.6, "bond_A": 2.259, "bader_charge_e": 2.21}, "Zr": {"coordination": 6.3, "bond_A": 2.135, "bader_charge_e": 2.69}, "O": {"coordination": 3.2, "bond_A": 2.141, "bader_charge_e": -1.35}}, "mean_anion_shifts_from_fluorite_A": {"tetragonal_along_a": 0.301, "polar_along_c": -0.122, "antipolar_along_c": 0.118}, "mean_stress_in_the_plane_GPa": -0.4}, "gap_eV": {"r²SCAN+rVV10": 4.04, "HSE06": 5.15}}}, "across the cation planes": {"motion": "The threefold oxygens go on through a plane of cations, by the Pbcm structure. That moves charge the opposite way to the other two routes.", "barrier_meV_per_formula_unit": {"r²SCAN+rVV10": 136.1, "r²SCAN": 148.2, "PBEsol": 139.7, "LDA": 137.5, "HSE06": 168.2}, "polarisation_uC_per_cm2": {"r²SCAN+rVV10": 66.5, "r²SCAN": 67.8, "PBEsol": 66.4, "LDA": 66.6}, "steepest_slope_as_a_field_there_and_back_MV_per_cm": {"r²SCAN+rVV10": [15.5, 14.4], "r²SCAN": [16.1, 15.4], "PBEsol": [15.8, 15.1], "LDA": [16.5, 15.3]}, "reversed_state's_energy_meV_per_formula_unit": {"r²SCAN+rVV10": 2.3, "r²SCAN": 2.4, "PBEsol": 2.2, "LDA": 2.0}, "r²SCAN+rVV10": {"anions'_mean_travel_against_the_cations_A": 0.717, "effective_charge_of_an_anion_over_that_travel_e": -2.01, "images": {"charge_switched_uC_per_cm2": [0.0, 8.1, 18.5, 31.9, 48.1, 66.0, 84.4, 100.9, 114.6, 125.0, 133.0], "energy_meV_per_formula_unit": [0.0, 7.7, 35.2, 78.6, 118.7, 136.0, 118.2, 76.4, 34.7, 9.5, 2.3], "largest_force_left_eV_per_A": 0.06}}, "top": {"r²SCAN+rVV10": {"a_b_c_A": [5.279, 5.075, 4.991], "angles_deg": [90.5, 90.0, 90.0], "volume_per_cation_site_A3": 33.43, "by_element": {"Er": {"coordination": 6.2, "bond_A": 2.259, "bader_charge_e": 2.2}, "Zr": {"coordination": 6.1, "bond_A": 2.128, "bader_charge_e": 2.67}, "O": {"coordination": 3.1, "bond_A": 2.121, "bader_charge_e": -1.34}}, "mean_anion_shifts_from_fluorite_A": {"tetragonal_along_a": 0.359, "polar_along_c": 0.612, "antipolar_along_c": 0.612}, "mean_stress_in_the_plane_GPa": 0.5}, "gap_eV": {"r²SCAN+rVV10": 3.59, "HSE06": 4.63}}}}, "easiest_uniform_route": {"r²SCAN+rVV10": "by the tetragonal structure", "r²SCAN": "by the tetragonal structure or with the layers changing roles (within 2 meV)", "PBEsol": "by the tetragonal structure", "LDA": "by the tetragonal structure", "HSE06": "by the tetragonal structure or with the layers changing roles (within 2 meV)"}, "lowest_free_path_found": {"search": "PET-MAD relaxed 14 paths, towards 3 reversed states. The one that was kept, by its r²SCAN+rVV10 top, began as the route by the tetragonal structure, taken as a moving front. It has 2 high summits in PET-MAD, of which r²SCAN+rVV10 refined 1.", "barrier_meV_per_formula_unit": {"r²SCAN+rVV10": 27.8, "r²SCAN": 28.0, "PBEsol": 27.7, "LDA": 23.6, "HSE06": 28.1}, "r²SCAN+rVV10": {"barrier_eV_per_cell": 0.89, "barrier_over_the_lowest_uniform_one": 0.88, "rows_of_oxygen_at_the_top": {"under a fifth of the way": 0, "on their way": 5, "over four fifths of the way": 3}}, "top": {"r²SCAN+rVV10": {"a_b_c_A": [5.279, 5.075, 5.114], "angles_deg": [91.1, 90.1, 90.0], "volume_per_cation_site_A3": 34.25, "by_element": {"Er": {"coordination": 6.8, "bond_A": 2.268, "bader_charge_e": 2.21}, "Zr": {"coordination": 6.4, "bond_A": 2.138, "bader_charge_e": 2.69}, "O": {"coordination": 3.3, "bond_A": 2.146, "bader_charge_e": -1.35}}, "mean_anion_shifts_from_fluorite_A": {"tetragonal_along_a": 0.3, "polar_along_c": -0.132, "antipolar_along_c": -0.109}, "mean_stress_in_the_plane_GPa": 0.2}, "gap_eV": {"r²SCAN+rVV10": 4.17, "HSE06": 5.27}}}, "changes": {"from": "ZrO2 with Er on 6.25% of the cation sites and compensating vacancies on 1.56% of the O sites, stress-free", "the barrier to uniform reversal by the tetragonal structure, in meV per formula unit": {"r²SCAN+rVV10": 1.1, "r²SCAN": 1.0, "PBEsol": 1.3, "HSE06": 0.9, "methods_agree_on_the_sign": "too close to tell"}, "the barrier to uniform reversal with the layers changing roles, in meV per formula unit": {"r²SCAN+rVV10": 1.3, "r²SCAN": 0.4, "PBEsol": 1.2, "LDA": 2.0, "HSE06": 0.2, "methods_agree_on_the_sign": "too close to tell"}, "the barrier to uniform reversal across the cation planes, in meV per formula unit": {"r²SCAN+rVV10": 2.9, "r²SCAN": 3.1, "PBEsol": 2.9, "LDA": 3.0, "HSE06": 2.9, "methods_agree_on_the_sign": "yes"}, "the barrier on the lowest free path found, in meV per formula unit": {"r²SCAN+rVV10": 0.7, "r²SCAN": 0.5, "PBEsol": 1.0, "LDA": 1.5, "HSE06": 0.6, "methods_agree_on_the_sign": "too close to tell"}, "the polarisation that reverses by the tetragonal structure, in μC/cm²": {"r²SCAN+rVV10": 0.0, "r²SCAN": -0.1, "PBEsol": 0.0, "LDA": 0.1, "methods_agree_on_the_sign": "too close to tell"}, "the polarisation that reverses across the cation planes, in μC/cm²": {"r²SCAN+rVV10": 0.0, "r²SCAN": 0.1, "PBEsol": 0.1, "LDA": 0.0, "methods_agree_on_the_sign": "too close to tell"}}, "r²SCAN+rVV10_structure_at_the_top_by_the_tetragonal_structure": {"cell_A": [[10.558, 0.0, 0.0], [0.0, 10.15, 0.0], [-0.014, -0.125, 10.226]], "fractional_positions": {"Er": "0.9899 0.0069 0.0263; 0.2502 0.5084 0.2801", "Zr": "0.9910 0.0060 0.5287; 0.0150 0.2463 0.2774; 0.0034 0.2534 0.7756; 0.9950 0.5084 0.0287; 0.9925 0.5029 0.5238; 0.0122 0.7514 0.2732; 0.0061 0.7470 0.7766; 0.2546 0.0021 0.2748; 0.2548 0.0000 0.7708; 0.2348 0.2366 0.0098; 0.2400 0.2445 0.5280; 0.2565 0.5070 0.7782; 0.2410 0.7510 0.0239; 0.2403 0.7424 0.5275; 0.4918 0.0051 0.0253; 0.4904 0.0033 0.5253; 0.5128 0.2409 0.2825; 0.5019 0.2495 0.7780; 0.5112 0.5106 0.0150; 0.4927 0.5046 0.5231; 0.5096 0.7424 0.2749; 0.5051 0.7520 0.7718; 0.7628 0.0076 0.2820; 0.7573 0.0064 0.7765; 0.7370 0.2466 0.0319; 0.7400 0.2447 0.5319; 0.7606 0.5047 0.2768; 0.7599 0.5084 0.7768; 0.7424 0.7549 0.0249; 0.7419 0.7456 0.5242", "O": "0.1460 0.1237 0.1497; 0.1053 0.1108 0.3962; 0.1433 0.1130 0.6454; 0.1097 0.1262 0.8937; 0.1091 0.3700 0.1313; 0.1583 0.3548 0.3889; 0.0828 0.3584 0.6276; 0.1585 0.3656 0.8763; 0.1427 0.6250 0.1402; 0.1037 0.6200 0.4003; 0.1456 0.6119 0.6478; 0.1058 0.6185 0.8956; 0.0977 0.8653 0.1375; 0.1717 0.8583 0.3795; 0.0846 0.8586 0.6273; 0.1595 0.8627 0.8779; 0.3915 0.1555 0.1413; 0.3561 0.1339 0.3992; 0.3938 0.1310 0.6503; 0.3531 0.1254 0.8941; 0.4155 0.3898 0.3689; 0.3378 0.3851 0.6348; 0.3997 0.3772 0.9077; 0.3999 0.6127 0.1479; 0.3635 0.6432 0.4060; 0.3953 0.6285 0.6528; 0.3591 0.6320 0.8996; 0.3384 0.8960 0.1227; 0.4212 0.8975 0.3670; 0.3385 0.8858 0.6259; 0.4093 0.8884 0.8762; 0.6409 0.1121 0.1521; 0.6100 0.1120 0.4042; 0.6410 0.1185 0.6540; 0.5993 0.1283 0.9034; 0.5764 0.3613 0.1316; 0.6690 0.3554 0.3776; 0.5824 0.3595 0.6293; 0.6553 0.3754 0.8856; 0.6522 0.6169 0.1432; 0.6070 0.6103 0.3938; 0.6455 0.6146 0.6439; 0.6095 0.6274 0.8915; 0.5790 0.8539 0.1217; 0.6681 0.8540 0.3716; 0.5850 0.8595 0.6250; 0.6563 0.8731 0.8822; 0.8856 0.1468 0.1567; 0.8587 0.1373 0.4060; 0.8932 0.1352 0.6519; 0.8480 0.1424 0.8978; 0.8366 0.3973 0.1204; 0.9168 0.3954 0.3700; 0.8356 0.3910 0.6279; 0.9132 0.3971 0.8756; 0.8985 0.6371 0.1502; 0.8554 0.6348 0.3999; 0.8950 0.6351 0.6485; 0.8562 0.6367 0.9007; 0.8332 0.8916 0.1310; 0.9191 0.8959 0.3734; 0.8310 0.8969 0.6180; 0.9041 0.8882 0.8666"}}, "run_times": ["tighter r²SCAN+rVV10 relaxations of the phases in our DFT code, 6 runs (95 atoms): 51 to 155 s each on 8 vCPUs (AMD EPYC 9755, Intel Xeon).", "one route's r²SCAN+rVV10 relaxations and elastic bands in our DFT code, with starts and steps from PET-MAD, 3 runs (95 atoms): 778 to 945 s each on 8 vCPUs (AMD EPYC 9755).", "a search for paths with PET-MAD, and its r²SCAN+rVV10 saddles in our DFT code, 2 runs (95 atoms): 1,095 to 1,564 s each on 16 vCPUs (AMD EPYC 9755, Intel Xeon 6975P-C).", "r²SCAN+rVV10 single points in our DFT code, with a search for lower electronic states and Bader charges (95 atoms): 1,696 s on 8 vCPUs (AMD EPYC 9755).", "the phases, bands and saddle relaxed again in r²SCAN, in our DFT code, with steps from PET-MAD (95 atoms): 2,103 s on 8 vCPUs (AMD EPYC 9755).", "tighter r²SCAN relaxations of the phases in our DFT code (95 atoms): 345 s on 8 vCPUs (AMD EPYC 9755).", "r²SCAN single points in our DFT code, with a search for lower electronic states (95 atoms): 727 s on 8 vCPUs (AMD EPYC 9755).", "the phases, bands and saddle relaxed again in PBEsol, in our DFT code, with steps from PET-MAD (95 atoms): 1,546 s on 8 vCPUs (AMD EPYC 9755).", "tighter PBEsol relaxations of the phases in our DFT code (95 atoms): 282 s on 8 vCPUs (AMD EPYC 9755).", "PBEsol single points in our DFT code, with a search for lower electronic states (95 atoms): 557 s on 8 vCPUs (AMD EPYC 9755).", "the phases, bands and saddle relaxed again in LDA, in our DFT code, with steps from PET-MAD (95 atoms): 1,598 s on 8 vCPUs (AMD EPYC 9755).", "tighter LDA relaxations of the phases in our DFT code (95 atoms): 180 s on 8 vCPUs (AMD EPYC 9755).", "LDA single points in our DFT code, with a search for lower electronic states (95 atoms): 426 s on 8 vCPUs (AMD EPYC 9755).", "HSE06 single points in our DFT code, with a search for lower electronic states (95 atoms): 60 s on one H100.", "r²SCAN+rVV10 single points in our DFT code, with a search for lower electronic states and Berry phases (95 atoms): 2,098 s on 8 vCPUs (AMD EPYC 9755).", "r²SCAN single points in our DFT code, with a search for lower electronic states and Berry phases (95 atoms): 1,743 s on 8 vCPUs (AMD EPYC 9755).", "PBEsol single points in our DFT code, with a search for lower electronic states and Berry phases (95 atoms): 1,075 s on 8 vCPUs (AMD EPYC 9755).", "LDA single points in our DFT code, with a search for lower electronic states and Berry phases (95 atoms): 926 s on 8 vCPUs (AMD EPYC 9755)."]}